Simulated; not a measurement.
{"formula": "BaMo2O2(P2O7)2", "space_group": "P2_1/c", "property": "Bader charges", "method": {"name": "r²SCAN+U (U = 2.7 eV on Mo), with Bader's analysis of the density", "program": "our DFT code", "known_error": "In our tests on over 100 crystals, our DFT code's and VASP's mean charges of an element differed by 0.01 e in the median, and by about 0.3 e at most, in perchlorates, where our DFT code's match a calculation with all the electrons."}, "notes": ["Sites are numbered by element in the order of the structure's list, and are given only where an element's atoms differ by 0.05 e or more.", "A Bader charge is not an oxidation state: in a salt it's usually smaller, and in an alloy it also counts how the atoms share the space.", "Our own script averages the atoms' charges, and gives any maximum of the density on a bond between two like atoms of a non-metal or metalloid to those atoms.", "The remaining notes are on the crystal's structure and ground state.", "A real form can lie above another if it is made at high pressure or temperature. DFT can also misrank two forms, as r²SCAN puts rutile above anatase, and hcp Co above bcc.", "The gap in r²SCAN+U may be too narrow, but a U on Mo or W can also open a gap in a crystal that is really a metal.", "r²SCAN+U can choose the wrong magnetic order, or give one to a crystal that really has none.", "A U can give moments to a compound with one d electron that really has none, as it does the metal SrVO₃, and VO₂, whose ions really pair."], "caution": "The crystal's structure or ground state is in some doubt; see the notes after the results.", "structure": {"cell": {"a": 6.482, "b": 12.419, "c": 9.184, "beta": 123.85}, "sites": [["Ba", "2a", 0, 0, 0], ["Mo", "4e", 0.4601, 0.1895, 0.6601], ["P", "4e", 0.1238, 0.6931, 0.9338], ["P", "4e", 0.3447, 0.5556, 0.2499], ["O", "4e", 0.1547, 0.211, 0.6627], ["O", "4e", 0.1802, 0.5297, 0.3086], ["O", "4e", 0.1824, 0.5863, 0.0459], ["O", "4e", 0.1884, 0.6719, 0.8001], ["O", "4e", 0.2753, 0.7165, 0.5594], ["O", "4e", 0.326, 0.1542, 0.4516], ["O", "4e", 0.4664, 0.1474, 0.1517], ["O", "4e", 0.4938, 0.5387, 0.7419]], "relaxed_in": "r²SCAN+U (U = 2.7 eV on Mo)", "starting_structure": "a measured one from the Crystallography Open Database"}, "values": {"mean_charges_e": {"Ba": 1.75, "Mo": 2.68, "P": 3.89, "O": -1.42}, "charges_of_unlike_sites_e": {"O1": -1.47, "O2": -1.54, "O3": -1.61, "O4": -1.49, "O5": -1.52, "O6": -0.76, "O7": -1.47, "O8": -1.48}, "mean_basin_volumes_Å3": {"Ba": 25.7, "Mo": 10.0, "P": 2.8, "O": 15.6}}, "ground_state": {"method": "r²SCAN+U", "program": "our DFT code", "energy_above_hull_meV_per_atom": 6, "magnetic_order": "antiferromagnetic", "kind_of_order_is_decided_in_this_method": false}, "notes_on_the_results": {"notes": ["The remaining notes are on the crystal's structure and ground state.", "The crystal lies 6 meV per atom above another structure of this formula, one from the Materials Project in space group P2_1/c too but with its atoms arranged differently.", "The magnetic order is undecided, since the lowest states are too close to rank with confidence.", "The gap depends on the order: in r²SCAN+U and on the same k-points, another state, with a net moment of 1.0 μB per formula unit, has a gap that is 0.06 eV narrower."]}, "run_times": {"this_property": ["Our DFT code, r²SCAN+U single point with Bader charges (46 atoms, 60 k-points, spin-polarised): 2.5 min on 16 vCPUs (AMD EPYC)."]}}